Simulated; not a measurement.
{"film": "organosilicate glass (SiCOH) with one methyl group to three Si", "guest": "Zr", "charge": "+1", "method": "Plane-wave PAW DFT in our DFT code, at Γ, in fixed periodic cells with one added atom of the guest. Many starts were proposed by a learned potential, and r²SCAN found every structure here, with a cutoff of 330 eV, coarse grids and a held total spin. Energies are single points at those structures, with a free spin and the program's search for lower electronic states, in r²SCAN, r²SCAN+rVV10 and PBEsol at 570 eV, and in HSE06 and DD-PBE0 at 510 eV. (The cutoffs are smooth, and the program's warnings quote their upper ends, 10% higher.) Another method may prefer another site, spin or path than r²SCAN's. DD-PBE0 is PBE0 with 1/ε∞ of exact exchange, here 0.48. A full shell with a wide gap was tested for a magnetic state only in r²SCAN. There is no spin–orbit coupling, and no thermal or zero-point term. A cell's highest filled and lowest empty Kohn–Sham levels are given where they lie at the guest, shifted for its images, which can put them outside the gap.", "cells": "The film is modelled by 5 periodic cells, with no surface, which were chosen from 12 for a low energy and a wide gap. Each was built from chosen groups, with no dangling bond, by Wooten, Winer and Weaire's bond switching on our own rough springs, at a chosen 1.72 g/cm³, so its chemistry is assumed, and a deposited film has more defects. The learned potential PET-MAD-S 1.6 then relaxed each, with or without a brief anneal, and kept whichever of 60 or more local disturbances lowered it, and r²SCAN+rVV10 relaxed it to zero stress. This record uses 3 of them.", "check_against_measurements": "This film and charge haven't been checked. In the method's main check, which it missed, singly charged ions' barriers in SiO₂ and As₂Se₃ were about a quarter too low. Six looser comparisons were from 56% too low to 31% too high, and four disputed or doubtful measurements were missed by factors of 2 to 9.", "known_errors": "Cells' barriers scatter by a median 21% of their mean. A missed chain leaves a barrier too high, and a missed site too low. Searched twice as hard from another seed, 11 barriers under 2.8 eV moved by a mean of 7% (37% at worst). Higher ones are usually too high: 11 moved by a mean of 12% (39% at worst), mostly downwards. The RPA, at r²SCAN's structures, differed from 113 full shells' barriers by a mean of 4%, and VASP's r²SCAN from 14 barriers by 1%. In cells four times as large, 9 barriers at charge +1 moved by a mean of 1.4%, and 3 other saddles weren't found again. Real films have rarer and deeper traps, and other defects, than a few small cells do.", "film_alone": {"atoms_in_a_cell": {"Si": 30, "C": 10, "O": 55, "H": 30}, "density_g_per_cm3": 1.79, "r²SCAN_permittivity_at_Γ_as_a_median_of_three_cells": {"static": 3.27, "optical": 2.07}, "gap_at_Γ_eV": {"r²SCAN": 6.36, "r²SCAN+rVV10": 6.22, "PBEsol": 5.68, "HSE06": 7.25, "DD-PBE0": 10.12}}, "definitions": "A cell's barrier is the highest top on the lowest chain of hops found that takes the guest from its lowest site to a site at least 10 Å away, and counts from the lowest site. The search, in r²SCAN, pulled the guest from the low sites in many directions, ran elastic bands between some of them, converged the saddles that mattered, and relaxed to both sides of each. The other methods were run only at the first site and r²SCAN's one or two highest tops, so they can miss their own highest. It's that atom's own barrier, with no field and no other defect. The charge is the whole cell's, and the barrier has no correction for its images. The film's strain energy is that of its atoms as they stand, with the guest taken away, over the untouched film. Its lasting change compares the last site with the first, each emptied and relaxed. Two of the film's atoms count as bonded up to 0.33 Å over their covalent radii's sum, unless both are Si, Ge, B or P and they share two or more N, O or C neighbours. A bond is listed as broken or made only if their distance also changes by over 0.5 Å, and a metal's contacts with metals, Si or Ge aren't listed.", "this_charge's_mean_energy_over_the_stablest_at_mid-gap_eV": {"r²SCAN": 0.0, "HSE06": 0.0}, "mean_barrier_eV": {"r²SCAN": 2.35, "r²SCAN+rVV10": 2.39, "PBEsol": 2.39, "HSE06": 2.36, "DD-PBE0": 2.34}, "methods_spread_percent_of_r²SCAN's": 2, "methods_agree_on_the_cells'_order": false, "rates": {"about": "log₁₀ of the rate a second of such a move, from each method's mean barrier, with an assumed prefactor of 10¹³ a second, no field, and the film and the charge unchanged. An error of 0.2 eV is 1.5 powers of ten at 400 °C.", "100 °C": {"r²SCAN": -18.7, "r²SCAN+rVV10": -19.3, "PBEsol": -19.3, "HSE06": -18.9, "DD-PBE0": -18.6, "r²SCAN's_slowest_and_fastest_cells": [-22.2, -14.2]}, "400 °C": {"r²SCAN": -4.6, "r²SCAN+rVV10": -4.9, "PBEsol": -4.9, "HSE06": -4.7, "DD-PBE0": -4.5, "r²SCAN's_slowest_and_fastest_cells": [-6.5, -2.1]}}, "by_cell": {"cell 1": {"search": "382 pulls (33 of them drawing together atoms of the film that had lost a bond) and 15 bands met 201 sites and 30 converged saddles, in 17,255 force calls, of which the last 3,903 gained little or nothing.", "barrier_eV": {"r²SCAN": 2.01, "r²SCAN+rVV10": 2.07, "PBEsol": 1.96, "HSE06": 2.06, "DD-PBE0": 2.15}, "r²SCAN": {"lowest_site": {"film's_bonds_changed": {"broken": {"Si–O": 1}}, "neighbours_Å": "O 1.92, O 2.21, O 2.26, O 2.37, O 2.42, O 2.47", "guest's_Bader_charge_e": 2.19, "cell's_moment_μB": 1.0, "guest's_Hirshfeld_moment_μB": 0.83, "highest_filled_level": {"over_the_film's_valence_edge_eV": 2.39, "share_on_the_guest": 0.71}, "lowest_empty_level": {"over_the_film's_valence_edge_eV": 4.26, "share_on_the_guest": 0.65}, "film's_strain_energy_eV": 9.71, "atoms_within_3.6_Å_of_the_guest_xyz": "O 1.58 0.94 0.53; O -2.05 -0.11 -0.82; O -0.17 0.43 -2.21; O -0.93 2.11 -0.54; O -0.18 -2.40 0.16; O -0.16 -1.06 2.22; Si -1.74 1.28 -1.90; Si 0.38 -2.55 1.72; Si 2.39 2.32 0.84; Si -3.39 -0.87 -0.23; Si -1.53 -3.13 -0.59; H -1.64 -1.76 -2.66"}, "highest_top": {"distance_from_the_lowest_site_Å": 1.8, "film's_bonds_changed_since_then": {"broken": {"Si–O": 1}, "made": {"Si–O": 1}}, "neighbours_Å": "O 1.90, O 2.07, O 2.24, O 2.43", "guest's_Bader_charge_e": 2.08, "cell's_moment_μB": 1.0, "guest's_Hirshfeld_moment_μB": 0.85, "highest_filled_level": {"over_the_film's_valence_edge_eV": 1.92, "share_on_the_guest": 0.72}, "lowest_empty_level": {"over_the_film's_valence_edge_eV": 3.29, "share_on_the_guest": 0.69}, "film's_strain_energy_eV": 9.28}, "hops": [{"neighbours_at_the_top_Å": "O 1.90, O 2.07, O 2.24, O 2.43", "neighbours_there_Å": "O 1.74, O 2.32, O 2.33, O 2.36", "guest_moves_Å": 2.2, "film's_largest_move_Å": 4.1}, {"neighbours_at_the_top_Å": "O 1.74, O 2.30, H 2.40, O 2.50, H 2.60", "neighbours_there_Å": "O 1.75, O 2.40, O 2.44, O 2.48, O 2.51, O 2.73", "guest_moves_Å": 3.0, "film's_largest_move_Å": 1.2, "lesser_sites_passed": 1}, {"neighbours_at_the_top_Å": "O 1.74, H 2.18, O 2.48, O 2.53", "neighbours_there_Å": "O 1.75, O 2.38, O 2.38, O 2.57, O 2.67", "guest_moves_Å": 2.3, "film's_largest_move_Å": 0.7, "lesser_sites_passed": 1}, {"neighbours_at_the_top_Å": "O 1.74, H 2.26, O 2.33, H 2.46, O 2.82, O 2.85, O 2.95", "neighbours_there_Å": "O 1.74, H 2.28, H 2.32, O 2.37, O 2.42, O 2.54", "guest_moves_Å": 2.6, "film's_largest_move_Å": 0.9, "lesser_sites_passed": 1}, {"neighbours_at_the_top_Å": "O 1.73, O 2.34, O 2.45, O 2.48, O 2.75", "neighbours_there_Å": "O 1.75, O 2.31, O 2.37, O 2.40", "guest_moves_Å": 4.8, "film's_largest_move_Å": 5.4, "lesser_sites_passed": 3}, {"top_is": "the highest point of a pull or a band, as no saddle converged", "neighbours_at_the_top_Å": "O 1.73, O 2.19, H 2.42, H 2.60", "neighbours_there_Å": "O 1.74, O 2.28, H 2.33, H 2.38, O 2.44", "guest_moves_Å": 4.1, "film's_largest_move_Å": 6.7}], "film's_bonds_changed_at_the_end": {"broken": {"Si–O": 2}, "made": {"Si–Si": 1, "Si–O": 1}}, "lasting_change_in_the_film_eV": 6.65}}, "cell 2": {"search": "242 pulls (27 of them drawing together atoms of the film that had lost a bond) and 18 bands met 213 sites and 19 converged saddles, in 14,150 force calls, of which the last 4,257 gained little or nothing.", "barrier_eV": {"r²SCAN": 2.61, "r²SCAN+rVV10": 2.61, "PBEsol": 2.8, "HSE06": 2.6, "DD-PBE0": 2.38}, "r²SCAN": {"lowest_site": {"guest's_Bader_charge_e": 2.54, "cell's_moment_μB": 1.0, "guest's_Hirshfeld_moment_μB": 0.27, "highest_filled_level": {"over_the_film's_valence_edge_eV": 2.25, "share_on_the_guest": 0.2}, "lowest_empty_level": {"over_the_film's_valence_edge_eV": 3.66, "share_on_the_guest": 0.35}, "film's_strain_energy_eV": 11.74}, "highest_top": {"distance_from_the_lowest_site_Å": 3.3, "film's_bonds_changed_since_then": {"made": {"Si–O": 2}}, "neighbours_Å": "O 2.05, O 2.25, O 2.30, Si 2.59", "guest's_Bader_charge_e": 1.33, "cell's_moment_μB": 1.0, "guest's_Hirshfeld_moment_μB": 0.67, "highest_filled_level": {"over_the_film's_valence_edge_eV": 2.54, "share_on_the_guest": 0.72}, "lowest_empty_level": {"over_the_film's_valence_edge_eV": 3.93, "share_on_the_guest": 0.71}, "film's_strain_energy_eV": 2.89}, "hops": [{"top_eV": 1.26, "neighbours_at_the_top_Å": "O 1.94, O 2.10, O 2.12, O 2.73, O 2.75", "next_site_eV": 0.6, "neighbours_there_Å": "O 1.89, O 2.09, O 2.20, O 2.41, O 2.51", "guest_moves_Å": 2.7, "film's_largest_move_Å": 1.8, "lesser_sites_passed": 2}, {"top_eV": 1.4, "neighbours_at_the_top_Å": "O 1.93, O 2.14, O 2.30, O 2.40, Si 2.59", "next_site_eV": 0.62, "neighbours_there_Å": "O 1.94, O 1.98, O 2.35, Si 2.75", "guest_moves_Å": 1.1, "film's_largest_move_Å": 2.8, "lesser_sites_passed": 4}, {"top_eV": 2.61, "neighbours_at_the_top_Å": "O 2.05, O 2.25, O 2.30, Si 2.59", "next_site_eV": 1.35, "neighbours_there_Å": "O 2.23, O 2.25, O 2.45", "guest_moves_Å": 0.7, "film's_largest_move_Å": 2.0, "lesser_sites_passed": 2}, {"top_eV": 2.15, "neighbours_at_the_top_Å": "O 2.34, O 2.37, O 2.45, O 2.90", "next_site_eV": 1.73, "neighbours_there_Å": "O 2.41, O 2.42, O 2.45, O 2.47", "guest_moves_Å": 3.0, "film's_largest_move_Å": 0.5, "lesser_sites_passed": 4}, {"top_eV": 2.32, "top_is": "the highest point of a pull or a band, as no saddle converged", "neighbours_at_the_top_Å": "O 2.29, O 2.43, O 2.46, O 2.62, O 2.79", "next_site_eV": 0.51, "neighbours_there_Å": "O 1.93, O 2.38, O 2.59, Si 2.68, O 2.76, O 2.88", "guest_moves_Å": 4.2, "film's_largest_move_Å": 1.9, "lesser_sites_passed": 1}, {"top_eV": 2.44, "top_is": "the highest point of a pull or a band, as no saddle converged", "neighbours_at_the_top_Å": "O 2.40, O 2.53, O 2.56, O 2.62, O 2.65, O 2.66, Si 2.70", "next_site_eV": 1.63, "neighbours_there_Å": "O 2.22, O 2.30, O 2.35, O 2.44, Si 2.57, O 2.58", "guest_moves_Å": 0.6, "film's_largest_move_Å": 2.4}], "film's_bonds_changed_at_the_end": {"made": {"Si–O": 2}}, "lasting_change_in_the_film_eV": 0.0}}, "cell 3": {"search": "363 pulls (45 of them drawing together atoms of the film that had lost a bond) and 25 bands met 259 sites and 20 converged saddles, in 20,666 force calls, of which the last 4,229 gained little or nothing.", "barrier_eV": {"r²SCAN": 2.44, "r²SCAN+rVV10": 2.48, "PBEsol": 2.42, "HSE06": 2.42, "DD-PBE0": 2.49}, "r²SCAN": {"lowest_site": {"neighbours_Å": "O 1.96, O 1.98, O 2.16, O 2.22, O 2.30, O 2.53", "guest's_Bader_charge_e": 2.5, "cell's_moment_μB": 1.0, "guest's_Hirshfeld_moment_μB": 0.31, "highest_filled_level": {"over_the_film's_valence_edge_eV": 2.26, "share_on_the_guest": 0.23}, "lowest_empty_level": {"over_the_film's_valence_edge_eV": 3.75, "share_on_the_guest": 0.34}, "film's_strain_energy_eV": 11.47, "atoms_within_3.6_Å_of_the_guest_xyz": "O 1.02 -0.87 -1.43; O -1.73 -0.84 0.48; O 0.46 2.10 0.22; O -0.76 1.14 -1.75; O 1.71 -0.23 1.53; O 0.22 -2.17 1.29; Si -1.07 2.48 -0.68; Si -1.44 -2.21 1.30; Si 1.55 -1.80 2.18; Si 1.68 -0.50 -2.87; Si 3.08 0.70 1.37; Si -1.00 0.52 -3.29; H -1.65 -1.74 -2.56; O 3.55 0.48 -0.14"}, "highest_top": {"distance_from_the_lowest_site_Å": 6.4, "film's_bonds_changed_since_then": {"broken": {"Si–O": 1}, "made": {"Si–Si": 1, "Si–O": 1}}, "neighbours_Å": "O 1.74, H 2.11, O 2.44, O 2.51, O 2.80, O 2.83, O 2.86", "guest's_Bader_charge_e": 1.93, "cell's_moment_μB": 1.0, "guest's_Hirshfeld_moment_μB": 0.74, "highest_filled_level": {"over_the_film's_valence_edge_eV": 3.02, "share_on_the_guest": 0.6}, "lowest_empty_level": {"over_the_film's_valence_edge_eV": 4.83, "share_on_the_guest": 0.49}, "film's_strain_energy_eV": 9.23}, "hops": [{"top_eV": 1.39, "top_is": "the highest point of a pull or a band, as no saddle converged", "neighbours_at_the_top_Å": "O 1.92, O 1.99, O 2.24, O 2.25, Si 2.99", "next_site_eV": 0.92, "guest_moves_Å": 0.8, "film's_largest_move_Å": 1.1}, {"top_eV": 2.21, "next_site_eV": 1.62, "neighbours_there_Å": "O 1.84, O 2.28, O 2.32, O 2.35, O 2.44, O 2.50", "guest_moves_Å": 2.4, "film's_largest_move_Å": 2.7, "lesser_sites_passed": 2}, {"top_eV": 1.98, "top_is": "the highest point of a pull or a band, as no saddle converged", "neighbours_at_the_top_Å": "O 1.77, O 2.29, O 2.35, O 2.45", "next_site_eV": 1.11, "neighbours_there_Å": "O 1.75, O 2.35, O 2.37, O 2.44, O 2.54", "guest_moves_Å": 0.7, "film's_largest_move_Å": 2.0}, {"top_eV": 2.44, "neighbours_at_the_top_Å": "O 1.74, H 2.11, O 2.44, O 2.51, O 2.80, O 2.83, O 2.86", "next_site_eV": 1.46, "neighbours_there_Å": "O 1.83, O 2.27, O 2.32, O 2.32, O 2.40", "guest_moves_Å": 5.7, "film's_largest_move_Å": 4.7, "lesser_sites_passed": 2}, {"top_eV": 1.94, "top_is": "the highest point of a pull or a band, as no saddle converged", "neighbours_at_the_top_Å": "O 1.92, O 2.00, O 2.25, O 2.46, O 2.98", "next_site_eV": 1.11, "neighbours_there_Å": "O 1.93, O 1.94, O 2.35, O 2.43, O 2.74", "guest_moves_Å": 0.7, "film's_largest_move_Å": 2.4, "lesser_sites_passed": 2}, {"top_eV": 2.25, "neighbours_at_the_top_Å": "O 1.89, O 2.06, O 2.31, H 2.41, H 2.49, O 2.72, O 2.97", "next_site_eV": 2.15, "neighbours_there_Å": "O 1.90, O 2.05, H 2.28, O 2.28, O 2.54, H 2.55", "guest_moves_Å": 2.2, "film's_largest_move_Å": 2.2}], "film's_bonds_changed_at_the_end": {"broken": {"Si–O": 2}, "made": {"Si–O": 2, "Si–Si": 1}}, "lasting_change_in_the_film_eV": 7.16}}}, "doubts": ["Some of these results are doubtful; see the notes after them."], "notes_on_the_results": {"doubts": ["In cell 1 the guest leaves the film damaged, so a lower way probably exists, which may be a collective one.", "In cell 3 the guest leaves the film damaged, so a lower way probably exists, which may be a collective one."]}, "run_times": ["further relaxations at one charge, in r²SCAN at the searches' cutoff, in our DFT code, 3 runs (126 atoms): 168 to 231 s each on one H100.", "a stretch of the search for hops, in r²SCAN at the searches' cutoff, in our DFT code, 6 runs (126 atoms): 1,174 to 3,859 s each on one H100.", "searches for saddles and their ends with a learned potential, and not DFT, 6 runs (126 atoms): 742 to 881 s each on one shared H100.", "single points in r²SCAN, with the search for lower states, in our DFT code, 11 runs (125 to 126 atoms): 69 to 1,320 s each on 8 vCPUs (AMD EPYC 9755).", "single points in r²SCAN, then r²SCAN+rVV10, then PBEsol, with the search for lower states, in our DFT code, 9 runs (126 atoms): 219 to 422 s each on 8 vCPUs (AMD EPYC 9755).", "single points in HSE06, then DD-PBE0, with the search for lower states, in our DFT code, 9 runs (126 atoms): 30 to 49 s each on one H100.", "relaxations of the film with the guest taken out, in r²SCAN at the searches' cutoff, in our DFT code, 3 runs (125 atoms): 495 to 701 s each on 4 vCPUs (AMD EPYC 9755)."]}